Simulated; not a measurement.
{"property": "migration barrier, by several methods", "host": "MgO", "host_structure": "rock-salt", "defect": "interstitial As", "charge": 3, "unpaired_electrons": 0, "definition": "The highest point of the lowest path that was found on which the guest can travel without end in at least one direction, counted from the defect's lowest form (a form is a relaxed local minimum), at a fixed charge and spin. As for diffusion in equilibrium, the path needn't pass through that form, though a guest that starts there has to get out of it first. The guest may take a host atom's site while that atom stays beside it (within 3.3 Å for the lowest form, unless the path has a lower one, and about 4.7 Å on the way, or 0.3 Å more in the larger cell). It leaves out the energy to form the defect, and any trapping at others. That path is r²SCAN's, for travel in all three dimensions. A rough first look in r²SCAN tried the charges +5, +3, +1 and −1. This one was taken as the lowest of those over part of the gap. It needn't be the stable one at a given Fermi level.", "in_every_method": "The structures are r²SCAN's, in fixed supercells on the host's r²SCAN lattice, and the other methods' values are at those. A method shares the doubts of those that it builds on. There is no zero-point, thermal or spin–orbit term, and the two functionals have no added dispersion term. The values are for supercells with no spin polarisation, and a state with opposite moments on two parts of the defect can be lower. A charged cell has a uniform background, and no correction, which would nearly cancel in a barrier.", "check_against_measurements": "The only measured barriers of interstitials in oxides were of H, Li and He in TiO₂, SnO₂ and In₂O₃. The methods agreed far better with each other than with those. The search can miss a lower form or path, which no later method would mend, and a measured barrier can include trapping or be along a harder direction.", "methods": [{"method": "r²SCAN", "program": "dft", "how": "Plane-wave PAW DFT, on the host's r²SCAN lattice, with the supercell fixed and all atoms free. Forms were relaxed from many starts and joined by climbing-image elastic bands, in r²SCAN at 420 eV, in 128 sites with one mean-value k-point. The search then went on from its low forms and hops in 250 sites with the Γ point. In all it took 65 relaxations and 32 bands in r²SCAN. r²SCAN's barrier is from single points on the deciding structures, at 520 eV with one mean-value k-point. Those runs were made earlier, and aren't among the times below.", "known_error": "It missed 5 measured barriers in oxides by 0.42 eV on average (at worst 1.16 too low).", "barrier_eV": 1.9}, {"method": "HSE06", "program": "dft", "how": "r²SCAN's value, plus the change from r²SCAN to HSE06 in self-consistent single points, in 128 sites at 520 eV with one mean-value k-point.", "known_error": "It missed 5 measured barriers in oxides by 0.44 eV on average (at worst 1.17 too low).", "barrier_eV": 1.91}, {"method": "RPA+ on r²SCAN's orbitals", "program": "dft", "how": "r²SCAN's value, plus the change from r²SCAN to exact exchange with random-phase correlation and a local short-range correction, evaluated once on r²SCAN's orbitals. That is for the whole cell of 128 sites at 500 eV, without the cores' correlation, at the one k-point (½, ½, 0).", "known_error": "It missed 5 measured barriers in oxides by 0.47 eV on average (at worst 1.16 too low). Another k-point moved its change by up to 0.24 eV in a test with a small gap, and by 0.03 or less in four others.", "barrier_eV": 2.01, "each_run_with_its_scf": ["35.6 minutes on 32 vCPUs, with 31 GiB", "39.3 minutes on 32 vCPUs, with 31 GiB"]}, {"method": "RPA+ on HSE06's orbitals", "program": "dft", "how": "HSE06's value, plus the change from HSE06 to exact exchange with random-phase correlation and a local short-range correction, evaluated once on HSE06's orbitals. That is for the whole cell of 128 sites at 500 eV, without the cores' correlation, at the one k-point (½, ½, 0).", "known_error": "It missed 5 measured barriers in oxides by 0.47 eV on average (at worst 1.16 too low). Other k-points moved its change by up to 0.05 eV in five hops in Si and Ge.", "barrier_eV": 2.01, "each_run_with_its_scf": ["69.2 minutes on 60 vCPUs, with 44 GiB", "59.7 minutes on 60 vCPUs, with 44 GiB"]}, {"method": "CCSD(T) embedded in RPA+", "program": "dft", "how": "The value in RPA+ on HSE06's orbitals, plus the change when coupled cluster with singles, doubles and perturbative triples replaces it for 84 electrons on and around 1 As, 1 Mg and 8 O, in the same cell and at the same k-point. It keeps about 8 to 11 virtual natural orbitals for each occupied one, with an MP2 correction for more. The rest of the crystal stays in RPA+.", "known_error": "It missed 5 measured barriers in oxides by 0.46 eV on average (at worst 1.13 too low). A larger region or more virtual orbitals moved it by up to 0.03 eV in five simple closed-shell hops.", "barrier_eV": 2.02, "each_run_with_its_scf_and_rpa": ["141.7 minutes on 60 vCPUs, with 51 GiB", "209.6 minutes on 60 vCPUs, with 51 GiB"]}], "warnings_in_those_runs": {"correlation_precision": "With these settings, the correlated method runs partly below double precision."}, "structures": {"about": "r²SCAN's places in the smaller cell, in Å, of the atoms near the change, at the minimum and then at the saddle, where like atoms are paired by nearness. The saddle needn't lie beside the minimum, so the arrows needn't show a single hop, and an atom's periodic image may be nearer to the guest than the place that is shown. A star marks CCSD(T)'s region.", "unit_cell_ang": [[4.204, 0.0, 0.0], [0.0, 4.204, 0.0], [0.0, 0.0, 4.204]], "supercell_ang": [[0.0, 8.409, 8.409], [8.409, 0.0, 8.409], [8.409, 8.409, 0.0]], "atoms": ["As* 0.00 0.00 0.00 → 0.68 0.68 -0.12", "Mg* -1.28 -1.28 1.28 → -0.83 -0.83 0.67", "O* -0.24 -0.24 -1.75 → -0.24 -0.25 -1.42", "O* 1.75 -0.24 0.24 → 2.00 -0.63 0.17", "O* -0.24 1.75 0.24 → -0.63 2.00 0.16", "O* 1.75 1.75 -1.75 → 1.61 1.61 -1.42", "O* -0.37 -2.64 0.37 → -0.37 -2.61 0.38", "O* -2.64 -0.37 0.37 → -2.60 -0.37 0.38", "O* -0.37 -0.37 2.64 → -0.38 -0.38 2.48", "O* -2.41 -2.41 2.41 → -2.46 -2.46 2.44", "Mg -2.71 -2.70 0.20 → -2.58 -2.58 0.35", "Mg -0.20 -2.70 2.71 → -0.34 -2.57 2.54", "Mg -2.70 -0.20 2.70 → -2.57 -0.34 2.54", "Mg 1.89 1.89 0.36 → 2.20 2.20 0.67", "Mg 1.89 -0.36 -1.89 → 1.97 -0.60 -1.89", "Mg -0.36 1.89 -1.89 → -0.60 1.97 -1.89", "Mg -0.36 -2.57 -1.74 → -0.35 -2.58 -1.72", "O 1.72 1.72 2.44 → 1.75 1.75 2.47", "Mg -2.57 -0.36 -1.74 → -2.58 -0.35 -1.72", "Mg -0.36 1.74 2.57 → -0.40 1.76 2.49", "Mg 1.74 -0.36 2.57 → 1.76 -0.40 2.49", "Mg -2.57 1.74 0.36 → -2.59 1.78 0.36", "Mg 1.74 -2.57 0.36 → 1.78 -2.60 0.36", "O -2.46 -2.46 -1.74 → -2.45 -2.45 -1.71"]}, "run_times": ["r²SCAN single point, in the DFT code, 2 runs (129 atoms): 12 to 13 s each on 16 vCPUs (AMD EPYC).", "HSE06 single point, in the DFT code, 2 runs (129 atoms): 62 to 64 s each on 16 vCPUs (AMD EPYC).", "RPA+ single point on r²SCAN's orbitals, in the DFT code, 2 runs (129 atoms): 2,140 to 2,360 s each on 32 vCPUs (AMD EPYC).", "RPA+ single point on HSE06's orbitals, in the DFT code, 2 runs (129 atoms): 3,587 to 4,155 s each on 60 vCPUs (Intel Xeon).", "CCSD(T) within RPA+ single point on HSE06's orbitals, in the DFT code, 2 runs (129 atoms): 8,500 to 12,576 s each on 60 vCPUs (Intel Xeon)."]}